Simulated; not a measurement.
{"film": "amorphous In₂O₃", "guest": "Cu", "method": "Plane-wave PAW DFT in our DFT code, at Γ, in fixed periodic cells with one added atom of the guest. Many starts were proposed by a learned potential, and r²SCAN found every structure here, with a cutoff of 330 eV, coarse grids and a held total spin. Energies are single points at those structures, with a free spin and the program's search for lower electronic states, in r²SCAN, r²SCAN+rVV10 and PBEsol at 570 eV, and in HSE06 and DD-PBE0 at 510 eV. (The cutoffs are smooth, and the program's warnings quote their upper ends, 10% higher.) Another method may prefer another site, spin or path than r²SCAN's. DD-PBE0 is PBE0 with 1/ε∞ of exact exchange, here 0.23. A full shell with a wide gap was tested for a magnetic state only in r²SCAN. There is no spin–orbit coupling, and no thermal or zero-point term. A cell's highest filled and lowest empty Kohn–Sham levels are given where they lie at the guest, shifted for its images, which can put them outside the gap.", "cells": "The film is modelled by 6 periodic cells, with no surface, which were chosen from 8 for a low energy and a wide gap. First the learned potential PET-MAD-S 1.6 quenched them from the melt at a median rate of about 60 K/ps, with springs to keep hot anions from pairing. r²SCAN, in an earlier build of our DFT code, then aged each by keeping whichever of over 100 local disturbances lowered it, and r²SCAN+rVV10 relaxed it to zero stress. This record uses 2 of them.", "check_against_measurements": "We found no measured energy of solution or charge level to check these against. Ten ions' bonds in silica, two silicate glasses and As₂Se₃ were a mean of 3.7% from those in X-ray absorption, and mostly too long, which missed our mark of 3%. The measured ions have compensating charges nearby, which these lack, and six are in a glass of another composition.", "known_errors": "Cells scatter by a median 0.14 eV, and in 10 trials another seed's first search moved the stablest energy by a mean of 0.15 eV (each about 6% of a typical one), and at worst by 0.65 eV. In cells four times as large, 9 energies at charge +1 moved by a mean of 0.02 eV (about 1%), 16 at +2 by 0.10 eV (2%), and 10 at higher charges by 0.25 eV (5%), and at worst by 0.53 eV. About a tenth of charged sites have a potential that is centred away from the guest, and can be further off. VASP's r²SCAN, at the same structures, differed from 21 energies of solution by a mean of 0.04 eV (1.5%). A search twice as hard found a site over 0.1 eV lower for 16 of 81 charges, and ended that much higher for 3. Real films have rarer and deeper sites, and other defects, than a few small cells do, and their density may differ.", "film_alone": {"atoms_in_a_cell": {"In": 42, "O": 63}, "density_g_per_cm3": 7.13, "r²SCAN_permittivity_at_Γ_as_a_median_of_three_cells": {"static": 15.25, "optical": 4.4}, "gap_at_Γ_eV": {"r²SCAN": 1.14, "r²SCAN+rVV10": 1.1, "PBEsol": 0.56, "HSE06": 2.1, "DD-PBE0": 2.64}}, "definitions": "An energy of solution is that of moving one atom from its own crystal (fcc Cu, relaxed in each semilocal method on a dense mesh), or from the vacuum, to the lowest site found in a cell. Any electrons go to or from the middle of that method's gap. A real contact sets another Fermi level, and each eV higher adds the charge × 1 eV, so a negative energy needn't mean that the metal dissolves. A charge is the whole cell's, and needn't be the guest's oxidation state. Its images are corrected by Kumagai and Oba's scheme. Charges from −1 to +2 were tried. A learned potential relaxed over 100 starts in a cell, in its voids and its bonds, and at each charge r²SCAN relaxed the lowest few and some others. In cell 1 r²SCAN also started from low sites found there for Zn, Mg and Ag. The guest replaces no atom, so a slow reaction with the film could end lower. A charge has values only if r²SCAN leaves no loose electron, hole or spin in the film in at least half of the cells, though the film's own bonds may take up or give a pair of electrons. A level under 0 or over the gap lies in a band. Two of the film's atoms count as bonded up to 0.33 Å over their covalent radii's sum, unless both are Si, Ge, B or P and they share two or more N, O or C neighbours. A bond is listed as broken or made only if their distance also changes by over 0.5 Å, and a metal's contacts with metals, Si or Ge aren't listed.", "references'_moments_μB": {"the_free_atom": 1.0}, "methods_agree_on": {"the_sign_from_its_crystal": true, "the_sign_from_the_free_atom": true}, "doubts": ["Some of these results are doubtful; see the notes after them."], "notes_on_the_results": {"doubts": ["At charge +1 in cell 2, in r²SCAN, r²SCAN+rVV10, PBEsol, HSE06 and DD-PBE0, an electron lies in the film, away from the guest.", "At charge +1 in cell 2, the program questions the state or energy in HSE06 and DD-PBE0 (gap_may_close).", "At charge +1, the cells' sites rank quite differently in PBEsol than in r²SCAN, so the mean there is probably too high, and its levels unsure."]}, "run_times": ["the guest's starting places, by geometry alone, 2 runs: 9 s each on 4 vCPUs (AMD EPYC).", "relaxations with a learned potential, and not DFT, 16 runs (106 atoms): 4 to 15 s each on one shared H100.", "relaxations at each charge, in r²SCAN at the searches' cutoff, in our DFT code, 2 runs (106 atoms): 898 to 2,198 s each on 16 vCPUs (Intel Xeon, Intel Xeon 6975P-C).", "relaxations at each charge, in r²SCAN at the searches' cutoff, in our DFT code, 3 runs (106 atoms): 58 to 449 s each on 4 vCPUs (AMD EPYC, Intel Xeon).", "single points in r²SCAN, then r²SCAN+rVV10, then PBEsol, with the search for lower states, in our DFT code, 6 runs (105 to 106 atoms): 98 to 1,303 s each on 8 vCPUs (AMD EPYC, Intel Xeon).", "single points in HSE06, then DD-PBE0, with the search for lower states, in our DFT code, 2 runs (105 atoms): 24 to 28 s each on one H200.", "relaxations of the film with the guest taken out, in r²SCAN at the searches' cutoff, in our DFT code, 2 runs (105 atoms): 136 to 353 s each on 4 vCPUs (Intel Xeon).", "single points in r²SCAN, with the search for lower states, in our DFT code, 2 runs (105 atoms): 43 to 199 s each on 8 vCPUs (AMD EPYC, Intel Xeon).", "single points in HSE06, then DD-PBE0, with the search for lower states, in our DFT code (106 atoms): 910 s on 16 vCPUs (Intel Xeon).", "single points in HSE06, then DD-PBE0, with the search for lower states, in our DFT code, 3 runs (106 atoms): 25 to 46 s each on one H100.", "the free atom in r²SCAN, in our DFT code (1 atoms): 21 s on 8 vCPUs (AMD EPYC).", "the free atom in r²SCAN+rVV10, in our DFT code (1 atoms): 31 s on 8 vCPUs (AMD EPYC).", "the free atom in PBEsol, in our DFT code (1 atoms): 10 s on 8 vCPUs (AMD EPYC).", "the free atom in HSE06, in our DFT code (1 atoms): 35 s on 8 vCPUs (AMD EPYC).", "the free atom in DD-PBE0, in our DFT code (1 atoms): 31 s on 8 vCPUs (AMD EPYC).", "the guest's own crystal, relaxed in r²SCAN, in our DFT code (1 atoms): 8 s on 8 vCPUs (AMD EPYC).", "the guest's own crystal, relaxed in r²SCAN+rVV10, in our DFT code (1 atoms): 10 s on 8 vCPUs (AMD EPYC).", "the guest's own crystal, relaxed in PBEsol, in our DFT code (1 atoms): 7 s on 8 vCPUs (AMD EPYC)."]}